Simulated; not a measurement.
{"formula": "La3Se4", "space_group": "I-43d", "property": "relaxed structure and ground state", "method": {"name": "r²SCAN0", "program": "dft", "in_general": "The crystal is relaxed with density functional theory in a plane-wave PAW code, using r²SCAN0, a hybrid of r²SCAN with a quarter of exact exchange, with spin. DFT starts from a learned potential's guess (PET-MAD or PET-OMat) where that lies near the starting structure, and from the starting structure too where the guess goes far. A few collinear magnetic orders are tried wherever a moment survives, and the relaxation keeps the starting symmetry unless such an order lowers it. All this is at 0 K, for perfectly ordered crystals, without zero-point energy, spin–orbit coupling, a Hubbard U or long-range dispersion forces. Here r²SCAN relaxes each crystal first and searches its magnetic orders. r²SCAN0 then relaxes it again on a coarser k-mesh, and its energy is corrected to the usual mesh by the change that r²SCAN shows between the two. In HSE06, where we tested it, that leaves an error of about 2 meV per atom in an insulator, and up to 20 in a metal. Where both functionals give a crystal no moments and a gap of over 0.15 eV, and r²SCAN shows that the coarser mesh displaces its structure, that is corrected in the same way."}, "notes": ["r²SCAN0 began from r²SCAN's result, and ran on a coarser k-mesh. Its energy is corrected to the usual mesh by the change that r²SCAN shows between the two, which in a metal leaves it uncertain by 5 to 20 meV per atom."], "values": {"volume_Å3_per_atom": 26.75, "density_g_per_cm3": 6.5, "formation_energy_eV_per_atom": -2.436, "band_gap_eV": 0.0, "magnetic_order": "none"}, "structure": {"cell": {"a": 9.081}, "sites": [["La", "12a", 0.375, 0, 0.25], ["Se", "16c", 0.0739, 0.0739, 0.0739]], "relaxed_in": "r²SCAN0", "starting_structure": "a measured one from the Crystallography Open Database", "before_relaxation": {"space_group": "I-43d", "cell": {"a": 9.06}, "sites": [["La", "12a", 0.375, 0, 0.25], ["Se", "16c", 0.075, 0.075, 0.075]]}}, "measured": ["Measured at an unlisted temperature: a = 9.060 Å (Solid Compound of Transition Elements, Int. Conference Stuttgart 1979, page 114, 1973; COD 1537932). The relaxed volume is 0.7% larger. In the measured cell, the relaxed fractional coordinates put every atom within 0.02 Å of its measured place."], "notes_on_the_results": {"notes": ["Relaxed La₃Se₄: space group I-43d, 14 atoms in the primitive cell, 26.75 Å³ per atom, 6.50 g/cm³", "Neighbours: La has 8 Se (4 at 3.05 and 4 at 3.24 Å). Se has 6 La (3 at 3.05 and 3 at 3.24 Å).", "Formation energy: −2.436 eV per atom, from double hcp La (space group P6_3/mmc) and trigonal Se (space group P3_121).", "Magnetism: no moments. No lower state with moments came from a search in r²SCAN. r²SCAN0 wasn't started with opposed spins, with which it often opens a gap in a salt whose d levels are partly filled. So such a state may lie lower.", "r²SCAN had relaxed the crystal to 26.95 Å³ per atom.", "Band gap (r²SCAN0): none, so it is a metal."]}, "run_times": {"this_calculation": ["r²SCAN single point, 11 runs (14 atoms): from 11 s (108 k-points, light settings) to 61 s (5×5×5 k-mesh, spin-polarised, light settings) on 4 vCPUs, summing to 5.0 min.", "r²SCAN single point, 3 runs (spin-polarised, light settings): from 30 s (14 atoms, 5×5×5 k-mesh) to 2.5 min (28 atoms, 64 k-points) on 16 vCPUs, summing to 3.6 min.", "r²SCAN relaxation (14 atoms, 5×5×5 k-mesh, 4 steps): 10 s on 16 vCPUs (AMD EPYC).", "r²SCAN+U single point, 11 runs (14 atoms): from 10 s (5×5×5 k-mesh, light settings) to 51 s (5×5×5 k-mesh, spin-polarised, light settings) on 4 vCPUs, summing to 4.7 min.", "r²SCAN+U single point, 11 runs (spin-polarised): from 16 s (14 atoms, 256 k-points) to 2.2 min (28 atoms, 64 k-points, light settings) on 16 vCPUs, summing to 8.2 min.", "r²SCAN0 relaxation (14 atoms, 32 k-points, 4 steps): 4.3 min on 16 vCPUs (AMD EPYC).", "Together these used 5.0 vCPU-hours."]}}